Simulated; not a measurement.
{"formula": "NaAlSbH", "space_group": "R-3m", "property": "band gap", "method": {"name": "HSE06, without phonons or spin–orbit coupling, but for the values that name the coupling", "program": "dft", "known_error": "In our tests on 150 semiconductors to which it gave 1 to 4 eV, HSE06 missed the measured gap by 0.3 eV on average, and was up to about 1 eV too narrow in ionic ones."}, "notes": ["HSE06's band edges were sought on its k-mesh, at points where the ground state's bands lie at or near their edges, and where its own levels pointed to a narrower gap. So a place that symmetry doesn't fix is usually taken from those bands, and is only rough.", "The change that spin–orbit coupling makes to the gap is from HSE06 made self-consistent with it.", "In our tests on 16 gaps under 4 eV, HSE06 with the coupling was 0.2 eV narrower than measured on average, and it can be 1 eV narrower in an ionic crystal.", "Coordinates of k are in the reciprocal axes of the conventional cell."], "structure": {"cell": {"a": 4.305, "c": 33.225}, "sites": [["Na", "3a", 0, 0, 0], ["Na", "3b", 0, 0, 0.5], ["Al", "6c", 0, 0, 0.2377], ["Sb", "6c", 0, 0, 0.4], ["H", "6c", 0, 0, 0.188]], "relaxed_in": "r²SCAN", "starting_structure": "a calculated one from the Alexandria database"}, "values": {"band_gap_eV": 2.15, "gap_type": "indirect", "valence_top_at": "zone-boundary point k = (0, 0, 1.5)", "conduction_bottom_at": "near k = (0.43, 0, 0.77)", "least_direct_gap_eV": 2.73, "least_direct_gap_at": "zone-boundary point k = (0, 0, 1.5)", "band_gap_with_spin_orbit_eV": 1.94, "least_direct_gap_with_spin_orbit_eV": 2.53}, "ground_state": {"method": "r²SCAN", "program": "dft", "energy_above_hull_meV_per_atom": 0, "band_gap_eV": 1.93, "band_gap_with_spin_orbit_eV": 1.74, "magnetic_order": "none"}, "run_times": {"this_property": ["HSE06 single point with band energies, 2 runs (8 atoms): 11 s (25 k-points, bands at 3 k-points) and 20 s (64 k-points, bands at 6 k-points) on 16 vCPUs (Intel Xeon).", "HSE06+SOC single point with band energies (8 atoms, 25 k-points, bands at 3 k-points): 53 s on 16 vCPUs (Intel Xeon).", "Together these used 22 vCPU-minutes."]}}